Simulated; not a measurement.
{"formula": "K2TlI3", "space_group": "Immm", "property": "spin–orbit splittings at the band edges", "method": {"name": "r²SCAN with spin–orbit coupling", "program": "dft", "known_error": "In our tests on 11 semiconductors with no atom heavier than tellurium, r²SCAN's split-off energies were typically 5% under the measured ones (in Carrier and Wei, arXiv:cond-mat/0403409), while its gaps are usually too narrow, and its spin splittings have had only one test against measurement (Sakano et al., arXiv:1205.3005)."}, "notes": ["The bands, and so the gap, were made self-consistent with spin–orbit coupling, with no atom moved.", "The crystal has an inversion, which with time reversal keeps every level twofold, so no band's spins are split.", "Coordinates of k are in the reciprocal axes of the conventional cell.", "The remaining notes are on the crystal's structure and ground state.", "Without spin–orbit coupling, the gap in r²SCAN+rVV10 of a halide of Tl or Pb is typically about 10% too narrow.", "With spin–orbit coupling a gap in r²SCAN+rVV10 is usually too narrow, so it needn't be nearer the real one than the gap without."], "caution": "Some of these results are doubtful; see the notes after them.", "structure": {"cell": {"a": 4.936, "b": 6.984, "c": 14.871}, "sites": [["K", "4i", 0, 0, 0.3341], ["Tl", "2a", 0, 0, 0], ["I", "2d", 0.5, 0, 0.5], ["I", "4j", 0.5, 0, 0.1674]], "relaxed_in": "r²SCAN+rVV10", "starting_structure": "a calculated one from the Alexandria database"}, "values": {"r²SCAN_gap_without_the_coupling_eV": 3.69, "r²SCAN_gap_with_the_coupling_eV": 3.15, "valence_top_at": "near k = (0.15, 0.5, 0.46)", "conduction_bottom_at": "zone-boundary point k = (0, 0.5, 0.5)", "valence_spin_splitting_meV": 0, "valence_spin_splitting_coefficient_α_eV_Å": 0, "conduction_spin_splitting_meV": 0, "conduction_spin_splitting_coefficient_α_eV_Å": 0}, "ground_state": {"method": "r²SCAN+rVV10", "program": "dft", "energy_above_hull_meV_per_atom": 8, "magnetic_order": "none"}, "notes_on_the_results": {"notes": ["Without the coupling, the conduction edge at the zone-boundary point k = (0, 0.5, 0.5) has three levels within 1.18 eV. With it, the second pair of levels there lies 796 meV higher than the first, and the third 1.67 eV higher. The closest fit to one threefold level has a split-off energy of 954 meV. That doesn't count as a value, since levels so far apart may be unrelated, and fit by chance.", "Without the coupling, the valence edge isn't a threefold level that lies clear of the other bands, so it gets no split-off energy."]}, "run_times": {"this_property": ["r²SCAN single point, 2 runs (6 atoms): 7 s (48 k-points) and 9 s (144 k-points) on 4 vCPUs (Intel Xeon).", "r²SCAN single point with band energies, 2 runs (6 atoms, 48 k-points): 11 s (bands at 44 k-points) and 16 s (bands at 19 k-points) on 4 vCPUs (Intel Xeon).", "r²SCAN+SOC single point with band energies (6 atoms, 48 k-points, with a search for the band edges over many further k-points): 8.7 min on 16 vCPUs (Intel Xeon).", "Together these used 2.4 vCPU-hours."]}}